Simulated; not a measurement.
{"formula": "Sc6Ni2As", "space_group": "Immm", "property": "electric field gradients and quadrupole couplings", "method": {"name": "r²SCAN", "program": "our DFT code", "known_error": "In our tests on 74 crystals, none a known magnet or with a U, 83 quadrupole couplings lay typically 10% from the measured ones, but small ones can be far off, and in four salts with nearly degenerate d orbitals Fe's Mössbauer splittings were mostly 1.6 to 3 times too large."}, "notes": ["The gradients are for atoms at rest. Vzz is the tensor's principal value of largest size. A coupling is the size of eQVzz/h, for the isotope's tabulated quadrupole moment Q (Stone, IAEA, INDC(NDS)-0833, 2021). A site's number counts its element's sites in the structure's order.", "The gradients are those of the magnetic state, whose order, uneven filling of the orbitals or slight distortion can give a site a gradient or an asymmetry that the structure's symmetry forbids. Where it makes a site's atoms differ, the largest is given. An NQR line leaves out the hyperfine field of that order, which would split it."], "caution": "Some of these results are doubtful; see the notes after them.", "values": {"sites": {"Sc1": {"Vzz_1e21_V_per_m2": -2.14, "asymmetry": 0.15, "isotope": "45Sc", "quadrupole_coupling_size_MHz": 11.4, "highest_NQR_line_MHz": 2.43}, "Sc2": {"Vzz_1e21_V_per_m2": 1.27, "asymmetry": 0.28, "isotope": "45Sc", "quadrupole_coupling_size_MHz": 6.76, "highest_NQR_line_MHz": 1.44}, "Sc3": {"Vzz_1e21_V_per_m2": -5.39, "asymmetry": 0.98, "isotope": "45Sc", "quadrupole_coupling_size_MHz": 28.7, "highest_NQR_line_MHz": 5.52}, "Ni1": {"Vzz_1e21_V_per_m2": 8.09, "asymmetry": 0.78, "isotope": "61Ni", "quadrupole_coupling_size_MHz": 31.7, "highest_NQR_line_MHz": 17.4}, "Ni2": {"Vzz_1e21_V_per_m2": -6.48, "asymmetry": 0.71, "isotope": "61Ni", "quadrupole_coupling_size_MHz": 25.4, "highest_NQR_line_MHz": 13.7}, "As1": {"Vzz_1e21_V_per_m2": -3.89, "asymmetry": 0.84, "Vzz_axis": "along a", "isotope": "75As", "quadrupole_coupling_size_MHz": 29.3, "highest_NQR_line_MHz": 16.3}, "As2": {"Vzz_1e21_V_per_m2": -4.97, "asymmetry": 0.63, "Vzz_axis": "along c", "isotope": "75As", "quadrupole_coupling_size_MHz": 37.4, "highest_NQR_line_MHz": 19.9}}}, "structure": {"cell": {"a": 8.582, "b": 8.842, "c": 9.305}, "sites": [["Sc", "8l", 0, 0.2986, 0.2258], ["Sc", "8m", 0.1968, 0, 0.1713], ["Sc", "8n", 0.2931, 0.3196, 0], ["Ni", "4g", 0, 0.1478, 0], ["Ni", "4i", 0, 0, 0.3684], ["As", "2b", 0, 0.5, 0.5], ["As", "2d", 0.5, 0, 0.5]], "relaxed_in": "r²SCAN", "starting_structure": "a calculated one from the Alexandria database"}, "ground_state": {"method": "r²SCAN", "program": "our DFT code", "energy_above_hull_meV_per_atom": 87, "magnetic_order": "ferromagnetic", "kind_of_order_is_decided_in_this_method": false}, "notes_on_the_results": {"notes": ["By Löwdin's projections, As1's p orbital along the axis of Vzz holds 1.42 electrons, and the two across it 1.39 each on average; As2's p orbital along the axis of Vzz holds 1.40 electrons, and the two across it 1.35 each on average. These counts move charge from anions to cations, so they compare only between sites with like neighbours, and to about 0.03 electron. In our tests an imbalance of under 0.2 electron followed the gradient poorly.", "The gradient at Ni1 and Ni2 is less sure than the known error says. In our repeats of gradients over 0.3 × 10²¹ V/m² that passed our other checks, our DFT code's and VASP's sizes differed by over a quarter at 17 of 48 sites of Ni and 12 of 44 of Ir, against 4% of all others.", "At Sc1, Sc2, Sc3, Ni1 and Ni2, a coarser mesh of k-points may change the gradient by up to a quarter, or by 0.04 × 10²¹ V/m² where it is small.", "Where the asymmetry is near 1, Vzz's sign and axis say little.", "The remaining notes are on the crystal's structure and ground state.", "The magnetic order is undecided, since the lowest states are too close to rank with confidence. DFT often gives a metal weak moments that the real one lacks, so this one's may not be real."]}, "run_times": {"this_property": ["Our DFT code, r²SCAN single point with electric field gradients, 2 runs (18 atoms, spin-polarised): 2.7 min (256 k-points) and 3.3 min (576 k-points) on 16 vCPUs (Intel Xeon).", "Our DFT code, r²SCAN single point (18 atoms, 256 k-points, spin-polarised): 2.3 min on 16 vCPUs (Intel Xeon).", "Together these used 2.2 vCPU-hours."]}}